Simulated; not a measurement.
{"formula": "Y2NiPt4Al3", "space_group": "P-4m2", "property": "plasma frequency and Fermi velocity", "method": {"name": "r²SCAN", "program": "The DFT code and BoltzTraP2 26.3.1", "known_error": "In our tests on 28 metals, its plasma frequencies missed the measured ones by 13% in the median and were mostly too high, most of all in the magnets Fe and FeSn, at 1.7 and 2.6 times the measured."}, "notes": ["BoltzTraP2 interpolated the bands from 288 irreducible k-points. The sums over the Fermi surface are at 300 K, without spin–orbit coupling. The plasma frequency is Drude's, unscreened. All electrons are taken to have one mean free path λ, which isn't calculated. Correlations that make electrons heavier are left out."], "values": {"plasma_frequency_eV": 3.91, "rms_fermi_velocity_1e5_m_per_s": 4.58, "resistivity_times_mean_free_path_1e-16_ohm_m2": 15.4, "lowest_plasma_frequency_eV": 2.93, "highest_plasma_frequency_eV": 4.32, "resistivity_times_mean_free_path_along_best_axis_1e-16_ohm_m2": 12.9, "resistivity_times_mean_free_path_along_worst_axis_1e-16_ohm_m2": 25.2}, "structure": {"cell": {"a": 4.051, "c": 10.81}, "sites": [["Y", "2g", 0, 0.5, 0.2401], ["Ni", "1a", 0, 0, 0], ["Pt", "1c", 0.5, 0.5, 0.5], ["Pt", "1d", 0, 0, 0.5], ["Pt", "2g", 0, 0.5, 0.8587], ["Al", "1b", 0.5, 0.5, 0], ["Al", "2g", 0, 0.5, 0.6328]], "relaxed_in": "r²SCAN", "starting_structure": "a calculated one from the Alexandria database"}, "ground_state": {"method": "r²SCAN", "program": "dft", "energy_above_hull_meV_per_atom": 88, "magnetic_order": "none"}, "notes_on_the_results": {"notes": ["The plasma frequency is 4.32 eV in the ab plane and 2.93 along c, with a root mean square of 3.91. On their own k-mesh, these sums have 0.50 states per eV and atom at the Fermi level.", "The resistivity times λ is 12.9 × 10⁻¹⁶ Ω m² in the ab plane and 25.2 along c, with a harmonic mean of 15.4."]}, "run_times": {"this_property": ["r²SCAN single point with band energies (10 atoms, 256 k-points, bands at 50 k-points): 36 s on 4 vCPUs (Intel Xeon).", "r²SCAN single point with band energies, 4 runs (10 atoms, 256 k-points): from 6 s (bands at 126 k-points) to 32 s (bands at 320 k-points) on 16 vCPUs, summing to 62 s.", "BoltzTraP2, band interpolation and Boltzmann transport, 3 runs (10 atoms, 9 bands): from 6 s (50 irreducible k-points) to 7 s (288 irreducible k-points) on 4 vCPUs (AMD EPYC), summing to 19 s.", "Together these used 20 vCPU-minutes."]}}